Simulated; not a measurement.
{"formula": "PbAtF", "space_group": "P4/nmm", "property": "refractive index and optical absorption", "method": {"name": "r²SCAN+rVV10 by independent particles, moved to HSE06's gap, without excitons, local fields, phonons or spin–orbit coupling", "program": "dft", "known_error": "In our test on PbTe, whose gap spin–orbit coupling nearly closes, this method falsely made it a solar cell of 28% efficiency."}, "notes": ["Local fields would lower the index and the absorption most for light polarised perpendicular to its layers. In our tests on four layered semiconductors, that index less the one within the layers was 0.2 to 0.6 too high, so a large birefringence may be half the real one, and a small one many times too small or of the wrong sign. If p, d or f levels of Pb and At form a band edge, spin–orbit coupling mixes them, which can brighten a weak or forbidden transition, though not one that parity forbids, and can shrink the spread between polarisations.", "The onsets share the error of HSE06's gap. In our tests on ten halides of Tl or Pb, HSE06 without spin–orbit coupling missed the measured gap by 0.3 eV on average, either way.", "In our tests on five halides of Tl or Pb, HSE06's gap with the coupling was 0.4 to 1.0 eV narrower than the measured one.", "The remaining notes are on the crystal's structure and ground state.", "Nearly all the compounds of At from which the hull is built are copies of like elements' compounds, so a missing competing phase is likelier than usual.", "Spin–orbit coupling, left out unless a result names it, is strong in At. In our r²SCAN tests it raised four astatides' formation energies by 0.2 eV per At atom, lowered KAtF₄'s by as much, and narrowed the astatides' gaps by up to 0.9 eV.", "The ground state's two gaps alone don't show whether spin–orbit coupling has inverted the bands.", "Without spin–orbit coupling, the gap in r²SCAN+rVV10 of a compound of Pb, Bi or Po can be far wider than the real one, as it is in PbTe and Bi₂Te₃.", "With spin–orbit coupling a gap in r²SCAN+rVV10 is usually too narrow, unless the bands are inverted, so it needn't be nearer the real one than the gap without."], "caution": "Some of these results are doubtful; see the notes after them.", "structure": {"origin_choice": 2, "cell": {"a": 4.235, "c": 9.306}, "sites": [["Pb", "2c", 0.25, 0.25, 0.1527], ["At", "2c", 0.25, 0.25, 0.6668], ["F", "2a", 0.75, 0.25, 0]], "relaxed_in": "r²SCAN+rVV10", "starting_structure": "a guess, made by putting other elements into another crystal's structure, with its cell estimated from like compounds, by learned potentials and a fit to DFT's volumes"}, "values": {"refractive_index_at_long_wavelengths": 2.5, "electronic_permittivity": 6.26, "refractive_index_at_589_nm": 2.7, "refractive_index_at_589_nm_by_polarisation": {"across c": 2.83, "along c": 2.43}, "birefringence_at_long_wavelengths": 0.304, "birefringence_at_589_nm": 0.399, "abbe_number": null, "onset_of_direct_absorption_at_1_per_μm_eV": 2.93, "onset_above_band_gap_eV": 0.69, "onset_of_direct_absorption_at_10_per_μm_eV": 3.52, "direct_absorption_at_589_nm_per_μm": 0, "efficiency_of_an_ideal_solar_cell_0.5_μm_thick_by_direct_absorption_percent": 4.9}, "ground_state": {"method": "r²SCAN+rVV10", "program": "dft", "energy_above_hull_meV_per_atom": 1, "magnetic_order": "none"}, "notes_on_the_results": {"notes": ["Spin–orbit coupling takes much of HSE06's gap, so this spectrum, which lacks it, may be far from the real one.", "Every transition is moved up by 0.41 eV, which makes the least direct gap 2.24 eV, as in HSE06. That is also its band gap.", "The transition across r²SCAN+rVV10's least direct gap, at Z, is forbidden or nearly so: its Kane energy 2|p|²/m is under 0.01 eV. The first transition at that point whose mean Kane energy is 1 eV or more lies 1.06 eV higher.", "Direct absorption that is under 1 per μm, but can still matter in a thick piece, begins at the least direct gap of 2.24 eV.", "Some polarisation reaches 1 per μm at 2.91 eV, and at 3.05 eV all of them do, a spread of 0.14 eV. By axis, it is first reached at 2.91 eV across c and 3.05 eV along c.", "Up to 9 eV, the mean ε₂, smoothed by 0.1 eV, has peaks of 13 at 4.2 eV and 12 at 5.4 eV.", "The mean index rises by 0.1841 from 656 to 486 nm, for an Abbe number of 9.2, which doesn't count, since the crystal absorbs at or near those wavelengths.", "Sunlight (AM1.5G) offers 10.0 mA/cm² above the band gap of 2.24 eV, of which a film 500 nm thick on a mirror, with no reflection at its front, absorbs 2.8. With only the radiative loss of a perfect absorber with that gap, a film's efficiency would be 4.9%.", "Spin–orbit coupling, which is left out, narrows the least direct gap by 0.96 eV, and may move the onsets by as much. The absorption at 589 nm could then be much stronger. A solar cell's efficiency could be far from this one."]}, "run_times": {"this_property": ["HSE06 single point with band energies (6 atoms, 64 k-points, bands at 1 k-point): 14 s on 16 vCPUs (AMD EPYC).", "r²SCAN+rVV10 single point with independent-particle optics, 2 runs (6 atoms, 100 k-points): 19 s (1 k-point for the optics, 12 empty bands) and 2.0 min (31 empty bands, k·p interpolation between the k-points) on 4 vCPUs (Intel Xeon).", "Together these used 13 vCPU-minutes."]}}